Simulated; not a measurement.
{"formula": "Ag2PSe3", "space_group": "P2_12_12_1", "property": "point defect", "of": {"defect": "S on Se's site", "site": ["Se", "4a", 0.2364, 0.1962, 0.7867]}, "method": {"name": "HSE06 supercell at one k-point, with the atoms held where r²SCAN left them after a search in PBEsol, and corrected for its size", "program": "VASP 6.6.1, with our DFT code for the band gap and the permittivities, and pydefect 0.10.1 for the correction", "known_error": "This sort of defect wasn't checked systematically, but donors' levels deeper than 0.1 eV were 0.3 eV from measured ones on average, and anion vacancies' 0.5 eV."}, "notes": ["Charges from +2 to −2 were calculated, in a supercell of 96 atoms whose images lie 13.2 Å apart. There, at one mean-value k-point, away from Γ, VASP relaxed 19 defect structures with PBEsol, and then, with r²SCAN, the best at each charge that the defect held. A relaxation stops, often at its first step in the second functional, once it is predicted to gain under 4 meV more in the first or 8 meV in the second, and that gain is counted. One that runs out of steps may have up to 50 meV left. The size correction (after Kumagai and Oba) uses a static permittivity taken as 11.4 to 14.2 by axis. In our DFT code's perturbation theory with r²SCAN a polar vibration is too near zero in frequency to fix the permittivity, and that vibration is taken as real and very soft. Of three sites it is on the one that is lowest at a charge of 0, by 0.02 and 0.06 eV in PBEsol. Its other charges were started only there, and on another site its levels may differ. Of the six sites that Se has, only three were calculated.", "An electron that might trap itself beside it wasn't sought. Only the nearest neighbours are listed, so longer bonds may be left out.", "The remaining notes are on the crystal's structure and ground state.", "r²SCAN puts Cu's and Ag's filled d levels too high, so such a compound's gap is typically 0.6 to 1.1 eV too narrow, and can close."], "caution": "Some of these results are doubtful; see the notes after them.", "structure": {"cell": {"a": 6.583, "b": 11.653, "c": 14.475}, "sites": [["Ag", "4a", 0.0325, 0.1966, 0.1094], ["Ag", "4a", 0.081, 0.3834, 0.6256], ["Ag", "4a", 0.0884, 0.6391, 0.6122], ["Ag", "4a", 0.2279, 0.2883, 0.3715], ["P", "4a", 0.07, 0.0049, 0.4558], ["P", "4a", 0.1112, 0.9707, 0.2991], ["Se", "4a", 0.0831, 0.6753, 0.0367], ["Se", "4a", 0.1103, 0.363, 0.9859], ["Se", "4a", 0.1288, 0.9868, 0.0187], ["Se", "4a", 0.1937, 0.4725, 0.2616], ["Se", "4a", 0.2051, 0.8831, 0.745], ["Se", "4a", 0.2364, 0.1962, 0.7867]], "relaxed_in": "r²SCAN", "starting_structure": "a measured one from the Crystallography Open Database"}, "values": {"host_band_gap_eV": 1.87, "stable_charges": [0, -2], "transition_levels": [{"charges": "0/-2", "above_valence_band_eV": 1.83, "below_conduction_band_eV": 0.05}]}, "ground_state": {"method": "r²SCAN", "program": "our DFT code", "energy_above_hull_meV_per_atom": 0, "magnetic_order": "none"}, "notes_on_the_results": {"notes": ["VASP then ran HSE06 on three of the defect's structures and on the perfect cell, with the atoms held. Those are the states that were stable in r²SCAN or might become so, and the hybrid hasn't tested any other charge. The valence-band top is the perfect cell's highest level, moved by r²SCAN's step from its k-point to the true top, and the gap of 1.9 eV is HSE06's by our DFT code.", "As the Fermi level rises through the gap, the defect's charge goes from 0 to −2. (0/−2) lies 1.83 eV above the valence-band top and 0.05 eV below the conduction-band bottom. It takes more than one electron at once (negative U), and there the charge −1 lies 0.14 eV higher. No positive state was found to be stable in the gap.", "Counting from the valence-band top, the study from r²SCAN's energies, in the same gap, has (0/−2) at 1.75 eV.", "At a charge of 0, it has 1 P at 2.01 Å and 1 Ag at 2.59 Å, where Se had 1 P at 2.20 Å and 1 Ag at 2.68 Å. At a charge of −2, it has 1 Se at 2.33 Å, 2 Ag at 2.47 to 2.51 Å and 1 P at 2.66 Å, where Se had 1 P at 2.20 Å and 1 Ag at 2.68 Å, and lies 0.7 Å off the site, and 2 Ag atoms have moved 0.9 to 1.0 Å off their sites.", "That near the conduction-band bottom, and at so high a charge, (0/−2) may not lie in the gap at all, given the error of the correction for the cell's size."]}, "run_times": {"this_property": ["Our DFT code, r²SCAN single point (48 atoms, 8 k-points): 75 s on 4 vCPUs (AMD EPYC).", "Our DFT code, HSE06 single point with band energies (48 atoms, 4 k-points, bands at 3 k-points): 8.9 min on 32 vCPUs (Intel Xeon).", "Our DFT code, r²SCAN single point with band energies (48 atoms, 30 k-points, bands at 4 k-points): 68 s on 16 vCPUs (AMD EPYC).", "Our DFT code, r²SCAN DFPT Γ-point phonons, permittivity and Born charges with their ground state (48 atoms, 24 k-points, further k-points of its own for the field's response): 25 min on 16 vCPUs (AMD EPYC).", "pydefect, finite-size charge corrections, 18 runs: 2 to 3 s each on 4 vCPUs, summing to 44 s.", "Its runs, timed or not, include those on the perfect crystal, and the semilocal search for the defect's structures."]}}